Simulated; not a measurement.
{"formula": "HgGa2Se4", "space_group": "I-4", "property": "relaxed structure and ground state", "method": {"name": "r²SCAN", "program": "VASP 6.6.1", "in_general": "The crystal is relaxed with density functional theory in VASP, a plane-wave PAW code, using r²SCAN, a meta-GGA functional, with spin. DFT starts from a learned potential's guess (PET-MAD or PET-OMat) where that lies near the starting structure, and from the starting structure too where the guess goes far. A few collinear magnetic orders are tried wherever a moment survives, and the relaxation keeps the starting symmetry unless such an order lowers it. All this is at 0 K, for perfectly ordered crystals, without zero-point energy, spin–orbit coupling, a Hubbard U or long-range dispersion forces. VASP gives the energies, forces and stresses, and our own optimiser moves the atoms and the cell, with the stress corrected for the finite cutoff."}, "values": {"volume_Å3_per_atom": 26.14, "density_g_per_cm3": 5.95, "formation_energy_eV_per_atom": -0.604, "cohesive_energy_eV_per_atom": 2.93, "band_gap_eV": 1.38, "least_direct_gap_eV": 1.38, "magnetic_order": "none"}, "structure": {"cell": {"a": 5.807, "c": 10.852}, "sites": [["Hg", "2a", 0, 0, 0], ["Ga", "2b", 0, 0, 0.5], ["Ga", "2c", 0, 0.5, 0.25], ["Se", "8g", 0.2256, 0.2367, 0.6387]], "relaxed_in": "r²SCAN", "starting_structure": "a calculated one from the Materials Project", "before_relaxation": {"space_group": "I-4", "cell": {"a": 5.803, "c": 10.873}, "sites": [["Hg", "2a", 0, 0, 0], ["Ga", "2b", 0, 0, 0.5], ["Ga", "2c", 0, 0.5, 0.25], ["Se", "8g", 0.225, 0.237, 0.6388]]}}, "notes_on_the_results": {"notes": ["Relaxed HgGa₂Se₄: space group I-4, 7 atoms in the primitive cell, 26.14 Å³ per atom, 5.95 g/cm³", "Neighbours: Hg has 4 Se at 2.67 Å [HgSe₄ tetrahedron]. Ga1 has 4 Se at 2.42 Å [GaSe₄ tetrahedron, angles 103 to 113°]. Ga2 has 4 Se at 2.43 Å [GaSe₄ tetrahedron, angles 104 to 120°]. Se has 2 Ga at 2.42 and 2.43 Å (110° apart) and 1 Hg at 2.67 Å. The shortest Hg–Ga distance is 3.97 Å and Ga–Ga 3.97 Å.", "Formation energy: −0.604 eV per atom, from solid Hg (space group R-3m), α-Ga (space group Cmce) and trigonal Se (space group P3_121).", "Magnetism: no moments survive from a start with parallel spins.", "Band gap (r²SCAN): 1.38 eV, direct, at Γ."]}, "run_times": {"this_calculation": ["VASP, r²SCAN single point, 2 runs (7 atoms): 62 s (5×5×5 k-mesh) and 82 s (32 k-points, spin-polarised, light settings) on 4 vCPUs (AMD EPYC).", "The learned potential PET-OMat, finite-difference Hessian to precondition DFT's relaxation (7 atoms): 12 s on 4 vCPUs (AMD EPYC).", "VASP, r²SCAN relaxation (7 atoms, 32 k-points, 3 steps): 2.6 min on 4 vCPUs (AMD EPYC).", "VASP, r²SCAN single point with band energies (7 atoms, 4×4×4 k-mesh, bands at 65 k-points): 2.6 min on 4 vCPUs (AMD EPYC).", "Together these used 31 vCPU-minutes."]}}